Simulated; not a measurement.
{"formula": "BaCu3V2O8(OH)2", "space_group": "C2/m", "property": "infrared spectrum", "method": {"name": "r²SCAN, from the harmonic vibrations at Γ and the Born charges, with those charges from Berry phases, and with the electronic permittivity in HSE06", "program": "dft", "known_error": "In our tests of r²SCAN on 200 measured infrared and Raman lines of 41 crystals, half of the frequencies were within 1.6% and nine in ten within 7%, soft ones worst, but no intensity was compared with a measurement; none of those tests was on a magnet."}, "notes": ["In our tests HSE06's electronic permittivity was 5% below the measured one in MnO, and 7 to 25% below PBEsol+U's in four oxides.", "By symmetry, the optical modes are 13Ag + 8Bg, seen in Raman spectra alone; and 12Au + 18Bu, seen in infrared spectra alone.", "Only a few kinds of bond are examined in naming a mode's motion, so it may also stretch others.", "The magnetic order has less symmetry than the atoms, and the modes are averaged over its domains, so any splitting that it causes is left out.", "The lines are at their harmonic, transverse frequencies, and a negative one is imaginary. Stability away from Γ wasn't calculated. Intensities are areas, averaged over directions and for a mole of the formula as it's written. A relative one has the largest as 100, and is null where symmetry forbids the line. Brackets give the direction of the field that is absorbed. Only the main shares of the kinetic energy are given.", "The remaining notes are on the crystal's structure and ground state.", "r²SCAN can choose the wrong magnetic order, or give one to a crystal that really has none."], "caution": "Some of these results are doubtful; see the notes after them.", "structure": {"cell": {"a": 10.162, "b": 5.954, "c": 7.878, "beta": 118.54}, "sites": [["Ba", "2a", 0, 0, 0], ["Cu", "2c", 0, 0, 0.5], ["Cu", "4f", 0.25, 0.25, 0.5], ["V", "4i", 0.4212, 0, 0.2308], ["O", "4i", 0.2108, 0, 0.623], ["O", "4i", 0.2845, 0, 0.2949], ["O", "4i", 0.3402, 0, 0.9891], ["O", "8j", 0.0299, 0.255, 0.3184], ["H", "4i", 0.2631, 0, 0.7695]], "relaxed_in": "r²SCAN", "starting_structure": "a measured one from the Crystallography Open Database"}, "values": {"infrared_active_lines": 30, "strongest_line_cm-1": null, "as_calculated_for_the_unstable_structure": {"strongest_line_cm-1": 2706, "its_intensity_km_per_mol": 12404, "total_intensity_km_per_mol": 24370, "highest_polar_longitudinal_frequency_cm-1": 2850, "lines": [{"frequency_cm-1": -31, "symmetry": "Bg", "relative_intensity": null, "raman_active": true, "kinetic_energy": "O 80%, V 20%"}, {"frequency_cm-1": 21, "symmetry": "Bu (⊥ b)", "relative_intensity": 0, "raman_active": false, "kinetic_energy": "Ba 53%, O 38%"}, {"frequency_cm-1": 26, "symmetry": "Au (∥ b)", "relative_intensity": 0, "raman_active": false, "kinetic_energy": "Ba 57%, O 28%"}, {"frequency_cm-1": 96, "symmetry": "Au (∥ b)", "relative_intensity": 0, "raman_active": false, "kinetic_energy": "Cu 89%"}, {"frequency_cm-1": 114, "symmetry": "Au (∥ b)", "relative_intensity": 0, "raman_active": false, "kinetic_energy": "Cu 67%, O 25%"}, {"frequency_cm-1": 116, "symmetry": "Bu (⊥ b)", "relative_intensity": 0, "raman_active": false, "kinetic_energy": "Cu 36%, O 36%, Ba 26%"}, {"frequency_cm-1": 123, "symmetry": "Ag", "relative_intensity": null, "raman_active": true, "kinetic_energy": "O 61%, V 38%"}, {"frequency_cm-1": 127, "symmetry": "Bu (⊥ b)", "relative_intensity": 1, "raman_active": false, "kinetic_energy": "Ba 65%"}, {"frequency_cm-1": 140, "symmetry": "Bu (⊥ b)", "relative_intensity": 0, "raman_active": false, "kinetic_energy": "Cu 94%"}, {"frequency_cm-1": 152, "symmetry": "Bg", "relative_intensity": null, "raman_active": true, "kinetic_energy": "O 82%, V 18%"}, {"frequency_cm-1": 174, "symmetry": "Au (∥ b)", "relative_intensity": 1, "raman_active": false, "kinetic_energy": "O 77%"}, {"frequency_cm-1": 178, "symmetry": "Ag", "relative_intensity": null, "raman_active": true, "kinetic_energy": "O 55%, V 45%"}, {"frequency_cm-1": 179, "symmetry": "Bu (⊥ b)", "relative_intensity": 1, "raman_active": false, "kinetic_energy": "Cu 74%, O 16%"}, {"frequency_cm-1": 183, "symmetry": "Ag", "relative_intensity": null, "raman_active": true, "kinetic_energy": "O 79%, V 20%"}, {"frequency_cm-1": 184, "symmetry": "Au (∥ b)", "relative_intensity": 0, "raman_active": false, "kinetic_energy": "Cu 64%, O 33%"}, {"frequency_cm-1": 193, "symmetry": "Bu (⊥ b)", "relative_intensity": 2, "raman_active": false, "kinetic_energy": "O 53%, Cu 21%, V 18%"}, {"frequency_cm-1": 195, "symmetry": "Bg", "relative_intensity": null, "raman_active": true, "kinetic_energy": "O 96%"}, {"frequency_cm-1": 202, "symmetry": "Au (∥ b)", "relative_intensity": 2, "raman_active": false, "kinetic_energy": "Cu 75%, O 25%"}, {"frequency_cm-1": 245, "symmetry": "Bu (⊥ b)", "relative_intensity": 3, "raman_active": false, "kinetic_energy": "Cu 52%, O 28%, V 19%"}, {"frequency_cm-1": 274, "symmetry": "Au (∥ b)", "relative_intensity": 0, "raman_active": false, "kinetic_energy": "O 71%, Cu 19%"}, {"frequency_cm-1": 280, "symmetry": "Bu (⊥ b)", "relative_intensity": 0, "raman_active": false, "kinetic_energy": "Cu 78%, O 19%"}, {"frequency_cm-1": 295, "symmetry": "Bg", "relative_intensity": null, "raman_active": true, "kinetic_energy": "O 99%"}, {"frequency_cm-1": 345, "symmetry": "Ag", "relative_intensity": null, "raman_active": true, "kinetic_energy": "O 99%"}, {"frequency_cm-1": 348, "symmetry": "Bu (⊥ b)", "relative_intensity": 0, "raman_active": false, "kinetic_energy": "O 81%, V 15%"}, {"frequency_cm-1": 353, "symmetry": "Au (∥ b)", "relative_intensity": 0, "raman_active": false, "kinetic_energy": "O 96%"}, {"frequency_cm-1": 359, "symmetry": "Bu (⊥ b)", "relative_intensity": 0, "raman_active": false, "kinetic_energy": "O 83%, V 16%"}, {"frequency_cm-1": 368, "symmetry": "Bg", "relative_intensity": null, "raman_active": true, "kinetic_energy": "O 90%"}, {"frequency_cm-1": 368, "symmetry": "Ag", "relative_intensity": null, "raman_active": true, "kinetic_energy": "O 87%"}, {"frequency_cm-1": 402, "symmetry": "Ag", "relative_intensity": null, "raman_active": true, "kinetic_energy": "O 95%"}, {"frequency_cm-1": 410, "symmetry": "Bu (⊥ b)", "relative_intensity": 0, "raman_active": false, "kinetic_energy": "O 86%"}, {"frequency_cm-1": 419, "symmetry": "Au (∥ b)", "relative_intensity": 0, "raman_active": false, "kinetic_energy": "O 70%, V 18%"}, {"frequency_cm-1": 466, "symmetry": "Ag", "relative_intensity": null, "raman_active": true, "kinetic_energy": "O 90%", "motion": "shifts OH groups"}, {"frequency_cm-1": 467, "symmetry": "Bg", "relative_intensity": null, "raman_active": true, "kinetic_energy": "O 83%", "motion": "shifts OH groups"}, {"frequency_cm-1": 525, "symmetry": "Ag", "relative_intensity": null, "raman_active": true, "kinetic_energy": "O 93%", "motion": "shifts OH groups"}, {"frequency_cm-1": 532, "symmetry": "Au (∥ b)", "relative_intensity": 3, "raman_active": false, "kinetic_energy": "O 74%, Cu 20%", "motion": "shifts OH groups"}, {"frequency_cm-1": 540, "symmetry": "Bu (⊥ b)", "relative_intensity": 2, "raman_active": false, "kinetic_energy": "O 71%, Cu 23%", "motion": "shifts OH groups"}, {"frequency_cm-1": 594, "symmetry": "Bu (⊥ b)", "relative_intensity": 1, "raman_active": false, "kinetic_energy": "O 72%, Cu 22%", "motion": "shifts OH groups"}, {"frequency_cm-1": 676, "symmetry": "Bg", "relative_intensity": null, "raman_active": true, "kinetic_energy": "O 64%, V 36%", "motion": "stretches V–O"}, {"frequency_cm-1": 698, "symmetry": "Au (∥ b)", "relative_intensity": 20, "raman_active": false, "kinetic_energy": "O 65%, V 34%", "motion": "stretches V–O"}, {"frequency_cm-1": 740, "symmetry": "Bu (⊥ b)", "relative_intensity": 19, "raman_active": false, "kinetic_energy": "O 74%, V 25%", "motion": "stretches V–O"}, {"frequency_cm-1": 745, "symmetry": "Ag", "relative_intensity": null, "raman_active": true, "kinetic_energy": "O 72%, V 28%", "motion": "stretches V–O"}, {"frequency_cm-1": 827, "symmetry": "Bu (⊥ b)", "relative_intensity": 17, "raman_active": false, "kinetic_energy": "O 70%, V 29%", "motion": "stretches V–O"}, {"frequency_cm-1": 837, "symmetry": "Ag", "relative_intensity": null, "raman_active": true, "kinetic_energy": "O 77%, V 23%", "motion": "stretches V–O"}, {"frequency_cm-1": 880, "symmetry": "Ag", "relative_intensity": null, "raman_active": true, "kinetic_energy": "O 78%, V 21%", "motion": "stretches V–O"}, {"frequency_cm-1": 880, "symmetry": "Bu (⊥ b)", "relative_intensity": 16, "raman_active": false, "kinetic_energy": "O 86%", "motion": "stretches V–O"}, {"frequency_cm-1": 1101, "symmetry": "Bg", "relative_intensity": null, "raman_active": true, "kinetic_energy": "H 95%", "motion": "turns OH groups"}, {"frequency_cm-1": 1108, "symmetry": "Au (∥ b)", "relative_intensity": 1, "raman_active": false, "kinetic_energy": "H 94%", "motion": "turns OH groups"}, {"frequency_cm-1": 1125, "symmetry": "Ag", "relative_intensity": null, "raman_active": true, "kinetic_energy": "H 95%", "motion": "turns OH groups"}, {"frequency_cm-1": 1134, "symmetry": "Bu (⊥ b)", "relative_intensity": 2, "raman_active": false, "kinetic_energy": "H 94%", "motion": "turns OH groups"}, {"frequency_cm-1": 2706, "symmetry": "Bu (⊥ b)", "relative_intensity": 100, "raman_active": false, "kinetic_energy": "H 93%", "motion": "stretches O–H"}, {"frequency_cm-1": 2732, "symmetry": "Ag", "relative_intensity": null, "raman_active": true, "kinetic_energy": "H 92%", "motion": "stretches O–H"}]}}, "ground_state": {"method": "r²SCAN", "program": "dft", "energy_above_hull_meV_per_atom": 0, "magnetic_order": "antiferromagnetic"}, "notes_on_the_results": {"notes": ["Those differ slightly, which adds to the error of any difference between the runs, and can by itself fail a check.", "No line or strength counts as a value, since the structure is unstable.", "The Born charges, as means over directions and each element's atoms, are 2.89 for Ba, 2.06 for Cu, 3.81 for V, −1.87 for O and 1.01 for H. A line's dipole needn't follow from the mean Born charges, since their principal values run from 1.43 to 2.47 for Cu, from −4.14 to −0.83 for O and from 0.21 to 2.57 for H.", "An imaginary frequency means that in r²SCAN the crystal would distort along that vibration. Moving the atoms along the vibration at 31i cm⁻¹ would lower the space group to P-1.", "The polar mode at 21 cm⁻¹ is so soft that a small error in the forces would move it far.", "A proton lies in a short hydrogen bond, which harmonic vibrations describe poorly.", "The remaining notes are on the crystal's structure and ground state.", "In its magnetic order, a distortion shifts atoms by up to 0.07 Å, which is averaged out in the structure that is given.", "Without a U, the gap in r²SCAN of a compound with moments on an open d shell can be several times too narrow."]}, "run_times": {"this_property": ["r²SCAN finite-difference Γ-point phonons with their ground state (36 atoms, 60 k-points, spin-polarised): 35 min on 16 vCPUs (Intel Xeon).", "r²SCAN single point with Berry-phase polarisation, 55 runs (36 atoms, 140 k-points, spin-polarised): 22 s to 3.7 min each on 16 vCPUs, summing to 1.9 h.", "HSE06 single point (36 atoms, 24 k-points, spin-polarised): 52 s on 16 vCPUs (AMD EPYC).", "HSE06 DFPT permittivity and Born charges with their ground state (36 atoms, 24 k-points, further k-points of its own for the field's response, spin-polarised): 15 min on 32 vCPUs (Intel Xeon).", "r²SCAN finite-difference Γ-point phonons with their ground state (36 atoms, 240 k-points, spin-polarised): 8.0 h on 16 vCPUs (AMD EPYC).", "Together these used 176 vCPU-hours."]}}